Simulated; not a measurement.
{"formula": "YVIr2Sb2", "space_group": "Pmn2_1", "property": "orbital make-up of the electronic states", "method": {"name": "r²SCAN, with Löwdin's projections of the states", "program": "our DFT code", "known_error": "In our tests on 61 crystals, our DFT code and VASP agreed within 0.05 eV on a centre and 1 point on a share nine times in ten, but another choice of orbitals often changes a share by 10 to 60% of itself, and typically moves a centre by 0.1 eV, or by 0.3 for an early metal's d and 0.7 for a metal's p."}, "notes": ["Our DFT code projects the states on free atoms' orbitals, made orthogonal by Löwdin's method, and our own script averages over energy, so counts and shares are approximate.", "A shell's centre is the mean energy of the middle 80% of its filled states, over all its element's atoms, and its marks are the means around their 10% and 90% points. Its count includes its share of the bonds, so a formally empty shell has one too.", "Energies are from the valence-band top, and states are counted down to −12 eV, or −17 for Y 4d, V 3d, Sb 5s and Sb 5p. A shell may have gaps between its marks, so its centre is a mean and needn't be a level. Weight in a distant band can pull a mark far out, and the centre too.", "The shares of the highest filled and the lowest empty state are means over any states that are degenerate with them. Those within 0.3 eV can differ, since a flatter band nearby can outweigh that state.", "The rest of the states lies in shells that aren't named, such as most elements' outer s, or in no orbital, as between the atoms. Most metals' empty p shells aren't projected on, so their neighbours' counts and shares take in part of that weight.", "The d shell of Y is wide enough to take in part of the neighbours' states, so its weight in the filled states can be too high.", "These states are calculated without spin–orbit coupling, which would split Ir 5d and Sb 5p."], "caution": "The crystal's structure or ground state is in some doubt; see the notes after the results.", "structure": {"cell": {"a": 4.457, "b": 8.904, "c": 6.285}, "sites": [["Y", "2a", 0, 0.1241, 0], ["V", "2a", 0, 0.6162, 0.0231], ["Ir", "2a", 0, 0.3937, 0.2794], ["Ir", "2a", 0, 0.8394, 0.2274], ["Sb", "2a", 0, 0.1326, 0.4945], ["Sb", "2a", 0, 0.6234, 0.534]], "relaxed_in": "r²SCAN", "starting_structure": "a calculated one from the Open Quantum Materials Database"}, "values": {"filled_shells": {"Y 4d": {"electrons_per_atom": 2.2, "centre_eV": -2.46, "lower_mark_eV": null, "upper_mark_eV": -0.4}, "V 3d": {"electrons_per_atom": 3.8, "centre_eV": -1.94, "lower_mark_eV": -4.4, "upper_mark_eV": -0.5}, "Ir 5d": {"electrons_per_atom": 8.1, "centre_eV": -2.94, "lower_mark_eV": -4.7, "upper_mark_eV": -1.3}, "Sb 5s": {"electrons_per_atom": 1.5, "centre_eV": -10.09, "lower_mark_eV": -10.9, "upper_mark_eV": -6.0}, "Sb 5p": {"electrons_per_atom": 3.5, "centre_eV": -3.58, "lower_mark_eV": -5.6, "upper_mark_eV": -0.8}}, "shares_within_0.3_eV_of_the_valence_band_top_percent": {"Ir 5d": 25, "V 3d": 24, "Y 4d": 24, "Sb 5p": 20, "Sb 5s": 1, "the rest": 7}, "shares_within_0.3_eV_of_the_conduction_band_bottom_percent": {"V 3d": 81, "Ir 5d": 9, "Sb 5p": 4, "Y 4d": 2, "Sb 5s": 1, "the rest": 3}, "shares_of_the_highest_filled_state_percent": {"Y 4d": 38, "V 3d": 28, "Ir 5d": 15, "Sb 5p": 14, "the rest": 5}, "shares_of_the_lowest_empty_state_percent": {"V 3d": 84, "Ir 5d": 7, "Sb 5p": 4, "Y 4d": 2, "the rest": 2}}, "ground_state": {"method": "r²SCAN", "program": "our DFT code", "energy_above_hull_meV_per_atom": 56, "magnetic_order": "none"}, "notes_on_the_results": {"notes": ["Part of Y 4d lies far down, among the s bands, which pull its lower mark down to −7.4 eV, so that isn't given as a value.", "The remaining notes are on the crystal's structure and ground state.", "Without spin–orbit coupling, a narrow gap in r²SCAN of a compound of Sb, Te, Hg or Tl can be too wide as well as too narrow."]}, "run_times": {"this_property": ["Our DFT code, r²SCAN single point with density of states (12 atoms, 140 k-points, 819-point k-mesh for the density of states): 1.9 min on 16 vCPUs (Intel Xeon)."]}}